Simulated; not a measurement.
{"formula": "BaZn2O3", "space_group": "Immm", "property": "point defect", "of": {"defect": "interstitial H"}, "method": {"name": "HSE06 supercell at one k-point, with the atoms held where r²SCAN left them after a search in PBEsol, and corrected for its size", "program": "VASP 6.6.1, with our DFT code for the band gap and the permittivities, and pydefect 0.10.1 for the correction", "known_error": "Hydrogen's levels were 0.09 eV from measured ones on average in eight semiconductors, though in wide gaps it came out deep where a shallow state is also seen."}, "notes": ["Charges from +1 to −1 were calculated, in a supercell of 54 atoms whose images lie 9.9 Å apart. There, at one mean-value k-point, away from Γ, VASP relaxed 13 defect structures with PBEsol, and then, with r²SCAN, the best at each charge that the defect held. A relaxation stops, often at its first step in the second functional, once it is predicted to gain under 4 meV more in the first or 8 meV in the second, and that gain is counted. One that runs out of steps may have up to 50 meV left. The size correction (after Kumagai and Oba) uses a static permittivity of 16 to 39 by axis.", "Only its likeliest places were calculated, so a lower one may have been missed. Only the nearest neighbours are listed, so longer bonds may be left out.", "The remaining notes are on the crystal's structure and ground state.", "The gap of an oxide of Zn, Cd, In or tetravalent Sn in r²SCAN is often half the real one."], "caution": "Some of these results are doubtful; see the notes after them.", "structure": {"cell": {"a": 3.531, "b": 4.31, "c": 10.47}, "sites": [["Ba", "2a", 0, 0, 0], ["Zn", "4i", 0, 0, 0.3111], ["O", "2c", 0.5, 0.5, 0], ["O", "4j", 0.5, 0, 0.2146]], "relaxed_in": "r²SCAN", "starting_structure": "a calculated one from the Alexandria database"}, "values": {"host_band_gap_eV": 3.15, "stable_charges": [1, -1], "transition_levels": [{"charges": "+1/-1", "above_valence_band_eV": 2.91, "below_conduction_band_eV": 0.25}]}, "ground_state": {"method": "r²SCAN", "program": "our DFT code", "energy_above_hull_meV_per_atom": 23, "magnetic_order": "none"}, "notes_on_the_results": {"notes": ["VASP then ran HSE06 on three of the defect's structures and on the perfect cell, with the atoms held. Those are the states that were stable in r²SCAN or might become so, and the hybrid hasn't tested any other charge. The valence-band top is the perfect cell's highest level, moved by r²SCAN's step from its k-point to the true top, and the gap of 3.2 eV is HSE06's by our DFT code.", "As the Fermi level rises through the gap, the defect's charge goes from +1 to −1. (+1/−1) lies 2.91 eV above the valence-band top and 0.25 eV below the conduction-band bottom. It takes more than one electron at once (negative U), and there the charge 0 lies 0.24 eV higher by a hydrogen-like estimate.", "Counting from the valence-band top, the study from r²SCAN's energies, in the same gap, has (+1/−1) at 2.85 eV.", "At a charge of +1, it has 1 O at 1.00 Å. At a charge of −1, it has 2 Zn at 1.78 Å and 2 Ba at 2.48 Å.", "HSE06 often makes so wide a gap too narrow, by a few tenths of an eV or, in the widest, by over 2 eV, so levels may lie further from one edge or both than is given, and one just inside the true gap may be missed."]}, "run_times": {"this_property": ["Our DFT code, r²SCAN single point (6 atoms, 128 k-points): 3 s on 4 vCPUs (AMD EPYC 9R14).", "Our DFT code, HSE06 single point (6 atoms, 128 k-points): 16 s on 16 vCPUs (AMD EPYC).", "Our DFT code, r²SCAN single point with band energies (6 atoms, 243 k-points, bands at 4 k-points): 7 s on 4 vCPUs (Intel Xeon).", "Our DFT code, r²SCAN DFPT Γ-point phonons, permittivity and Born charges with their ground state (6 atoms, 200 k-points, further k-points of its own for the field's response): 15 s on 16 vCPUs (AMD EPYC).", "pydefect, finite-size charge corrections, 15 runs: 2 to 3 s each on 4 vCPUs (AMD EPYC), summing to 33 s.", "Its runs, timed or not, include those on the perfect crystal, and the semilocal search for the defect's structures."]}}